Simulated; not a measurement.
{"formula": "La2CoAuN", "space_group": "P4/mmm", "property": "electric field gradients and quadrupole couplings", "method": {"name": "r²SCAN", "program": "dft", "known_error": "These runs use the DFT code's usual PAW data, as the ground state did."}, "notes": ["The gradients are for atoms at rest. Vzz is the tensor's principal value of largest size. A coupling is the size of eQVzz/h, for the isotope's tabulated quadrupole moment Q (Stone, IAEA, INDC(NDS)-0833, 2021).", "Spin–orbit coupling is left out, which can move the gradients at and beside Au. In our tests it moved some heavy elements' by next to nothing, and Bi's in Bi₂Se₃ by over half.", "The gradients are those of the magnetic state, whose order, uneven filling of the orbitals or slight distortion can give a site a gradient or an asymmetry that the structure's symmetry forbids. Where it makes a site's atoms differ, the largest is given. An NQR line leaves out the hyperfine field of that order, which would split it.", "The remaining notes are on the crystal's structure and ground state.", "r²SCAN can give a metal moments that are too large, or that the real one lacks, and can choose the wrong order.", "r²SCAN puts the magnetic metals Cr, Fe and Co too low in energy beside many of their compounds, so this crystal's energy above the hull may be too high."], "caution": "Some of these results are doubtful; see the notes after them.", "structure": {"cell": {"a": 5.272, "c": 3.682}, "sites": [["La", "2e", 0, 0.5, 0.5], ["Co", "1a", 0, 0, 0], ["Au", "1c", 0.5, 0.5, 0], ["N", "1b", 0, 0, 0.5]], "relaxed_in": "r²SCAN", "starting_structure": "a calculated one from the Alexandria database"}, "values": {"sites": {"La": {"Vzz_1e21_V_per_m2": -22.7, "asymmetry": 0.05, "isotope": "139La", "quadrupole_coupling_size_MHz": 113, "highest_NQR_line_MHz": 24.2}, "Co": {"Vzz_1e21_V_per_m2": -7.59, "asymmetry": 0.13, "isotope": "59Co", "quadrupole_coupling_size_MHz": 77.1, "highest_NQR_line_MHz": 16.5}, "Au": {"Vzz_1e21_V_per_m2": -4.3, "asymmetry": 0.06, "Vzz_axis": "at right angles to c", "isotope": "197Au", "quadrupole_coupling_size_MHz": 56.8, "highest_NQR_line_MHz": 28.4}, "N": {"Vzz_1e21_V_per_m2": 0.17, "asymmetry": 0.18, "isotope": "14N", "quadrupole_coupling_size_MHz": 0.082, "highest_NQR_line_MHz": 0.065}}}, "ground_state": {"method": "r²SCAN", "program": "dft", "energy_above_hull_meV_per_atom": 109, "magnetic_order": "antiferromagnetic"}, "notes_on_the_results": {"notes": ["At Au, a coarser mesh of k-points changes the gradient by 8%.", "By Löwdin's projections in the DFT code, Au's d orbitals hold 9.59 electrons, and dxy + dx²−y² − (dxz + dyz)/2 − dz² is 0.00, with z along the axis of Vzz. These counts move charge from anions to cations, so they compare only between sites with like neighbours, and to about 0.03 electron. A positive imbalance makes Vzz more positive, but uneven p orbitals, which aren't counted, often outweigh it.", "The gradient at Au is less sure than the known error says. Those of linear gold(I) were 11 to 38% too small, and those of square-planar gold(III) up to 1.9 mm/s off, most of all where the measured one is near zero.", "At La, Co and N, a coarser mesh of k-points may change the gradient by up to a quarter, or by 0.04 × 10²¹ V/m² where it is small."]}, "run_times": {"this_property": ["r²SCAN single point with electric field gradients (10 atoms, 1,980 k-points, spin-polarised): 3.8 min on 16 vCPUs (Intel Xeon).", "r²SCAN single point with electric field gradients on a coarser k-mesh as a check (10 atoms, 900 k-points, spin-polarised): 2.1 min on 16 vCPUs (Intel Xeon).", "r²SCAN single point (10 atoms, 420 k-points, spin-polarised): 39 s on 16 vCPUs (AMD EPYC).", "Together these used 1.8 vCPU-hours."]}}